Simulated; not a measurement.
{"formula": "InAlAs2", "space_group": "I-42d", "property": "surface energy and band edges", "of": {"face": "(0 0 1)", "terminations": ["half a plane of InAl, with 2 As at 1.46 Å beneath it as cut", "half a plane of InAl, with 2 As at 1.46 Å beneath it as cut"]}, "method": {"name": "r²SCAN+rVV10 on a slab, with HSE06 for the band edges that are marked so", "program": "dft", "known_error": "In our tests on ten faces, ionisation energies were on average 0.4 eV off in HSE06 and 0.8 in r²SCAN, and up to 1.1 and 1.7 too low (MgO), and seven faces' affinities 0.3 and 0.4 eV off on average, and up to 0.9 and 1.2; the surface energy is untested."}, "notes": ["The band edges are the crystal's own, and leave out the face's states in the gap, which either side may hold.", "The cut leaves half of one plane on each side, and a face that ends in a whole plane can have very different values.", "The cut breaks 5.8 Al–As (2.45 Å) and 5.8 In–As (2.63 Å) bonds per nm², for the two new faces together.", "The slab's two sides end in the same planes, but their atoms may lie differently, so its energy and stress are their means, and any pair of numbers has one for each.", "The slab is bare and stoichiometric. A learned potential (PET-OMat) chose its cut and starting positions, from which r²SCAN+rVV10 relaxed it, with its middle held. A reconstruction may have been missed.", "The remaining notes are on the crystal's structure and ground state.", "The gap in r²SCAN+rVV10 is typically 20 to 30% too narrow, by our tests."], "caution": "Some of these results are doubtful; see the notes after them.", "structure": {"cell": {"a": 5.871, "c": 11.689}, "sites": [["In", "4a", 0, 0, 0], ["Al", "4b", 0, 0, 0.5], ["As", "8d", 0.2761, 0.25, 0.125]], "relaxed_in": "r²SCAN+rVV10", "starting_structure": "a calculated one from the Alexandria database", "slab": {"atoms": 64, "thickness_A": 23.4, "surface_cell": {"a": 8.3, "b": 8.3, "gamma": 90.0}}}, "values": {"mean_surface_energy_J_per_m2": 1.13, "ionisation_energy_eV": [5.1, 5.36], "electron_affinity_eV": [3.76, 4.02], "ionisation_energy_hse06_eV": [5.2, 5.51], "electron_affinity_hse06_eV": [3.55, 3.86], "empty_surface_states_below_conduction_bottom_eV": 0.14, "mean_tensile_surface_stress_averaged_over_directions_N_per_m": 0.3, "outer_atoms_move_out_from_slab_middle_A": [{"Al": -1.99, "In": 0.37}, {"In": -1.23, "Al": -1.71}]}, "ground_state": {"method": "r²SCAN+rVV10", "program": "dft", "energy_above_hull_meV_per_atom": 0, "magnetic_order": "none"}, "notes_on_the_results": {"notes": ["Relaxing forms new As–As bonds of 2.51 Å.", "It moves In atoms by up to 2.2 Å, so the values are of a face that has rearranged, and may no longer end as it was cut.", "The final run, on a finer mesh than the relaxation's, leaves forces of up to 0.18 eV/Å, so the moves are rough.", "The remaining notes are on the crystal's structure and ground state.", "An estimate puts this formula's other structure higher. It rests on a stored DFT result in the DFT code's r²SCAN, shifted by a fit to the scale of the DFT code's r²SCAN+rVV10. Only the shift depends on a structure that a learned potential relaxed."]}, "run_times": {"this_property": ["The learned potential PET-OMat, first guess at the structure, which DFT may not use (8 atoms): 9 s on 4 vCPUs (AMD EPYC).", "The learned potential PET-OMat, screening and relaxations of candidate slabs, 4 runs (at most 128 atoms): from 40 s (1 face) to 3.0 min (13 faces) on 16 vCPUs, summing to 5.3 min.", "r²SCAN+rVV10 relaxation in a fixed cell, 6 runs (cell with vacuum): from 29 s (24 atoms, 9 k-points, 5 steps) to 96 s (64 atoms, 4 k-points, 14 steps) on 16 vCPUs (AMD EPYC), summing to 5.5 min.", "r²SCAN+rVV10 single point, 5 runs: from 7 s (8 atoms, 54 k-points) to 34 s (24 atoms, 9 k-points, cell with vacuum) on 4 vCPUs (AMD EPYC), summing to 96 s.", "r²SCAN+rVV10 single point, 10 runs: from 17 s (40 atoms, 9 k-points, cell with vacuum) to 2.3 min (64 atoms, 49 k-points, cell with vacuum) on 16 vCPUs (AMD EPYC), summing to 7.8 min.", "r²SCAN+rVV10 single point with band energies, 3 runs (cell with vacuum): from 45 s (40 atoms, 9 k-points, bands at 20 k-points) to 2.6 min (64 atoms, 8 k-points, bands at 18 k-points) on 16 vCPUs (AMD EPYC), summing to 5.5 min.", "r²SCAN+rVV10 single point with band energies, 2 runs (8 atoms, bands at 1 k-point): 6 s (32 k-points) and 7 s (75 k-points) on 4 vCPUs (AMD EPYC).", "HSE06 single point with band energies (8 atoms, 75 k-points, bands at 3 k-points): 21 s on 16 vCPUs (AMD EPYC).", "HSE06 single point, 3 runs (cell with vacuum): from 3.8 min (24 atoms, 4 k-points) to 37 min (48 atoms, 3 k-points) on 16 vCPUs (AMD EPYC), summing to 73 min.", "Together these used 26 vCPU-hours.", "These runs were for 3 cuts of its faces together."]}}